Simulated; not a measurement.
{"formula": "NbCrPt6", "space_group": "P4/mmm", "property": "magnetic ground state among collinear orders", "method": {"name": "r²SCAN", "program": "dft", "known_error": "On metals of V to Ni other than oxides and halides in our tests, it told rightly whether a magnet has a net moment or is an antiferromagnet in 82 of 96, made strong magnets' net moments 14% too large on average, and gave moments to 13 of 22 that have no magnetic order. Its competing phases and elements may have used any of our builds. Put on one zero, their energies agreed within 0.13 meV per atom in nine of ten, but about one magnetic run in fifty ended in another state."}, "notes": ["The moments are spins alone, and a site's is that within a sphere whose radius is about 0.4 of its atom's shortest bond.", "A label such as Pt2 counts that element's sites, in the structure's order.", "The values with spin–orbit coupling rest on a further run, with no atom moved and the spins started along c. All the others leave it out.", "The polarisation is averaged over about 0.1 eV.", "Moments that are too large can reverse the polarisation's sign, as they do in iron.", "In our tests r²SCAN made most magnetic metals' net moments too large, a few by over half. A weak moment can be several times too large, and even a large one may not be real."], "caution": "Some of these results are doubtful; see the notes after them.", "structure": {"cell": {"a": 3.947, "c": 7.866}, "sites": [["Nb", "1a", 0, 0, 0], ["Cr", "1b", 0, 0, 0.5], ["Pt", "1c", 0.5, 0.5, 0], ["Pt", "1d", 0.5, 0.5, 0.5], ["Pt", "4i", 0, 0.5, 0.2467]], "relaxed_in": "r²SCAN", "starting_structure": "a calculated one from the Alexandria database"}, "values": {"magnetic_order": "ferromagnetic", "kind_of_order_is_decided_in_this_method": false, "net_moment_μB_per_formula_unit": 3.71, "magnetisation_T": 0.35, "site_moments_μB": {"Nb": 0.1, "Cr": 3.45, "Pt2": -0.04}, "spin_polarisation_at_fermi_level_percent": 44, "with_spin_orbit": {"sizes_of_spin_moments_μB": {"Cr": 3.43}, "net_spin_moment_μB_per_formula_unit": 3.68}, "without_it_on_the_same_k_points": {"sizes_of_spin_moments_μB": {"Cr": 3.45}, "net_spin_moment_μB_per_formula_unit": 3.65}, "list_of_orders": [{"order": "parallel spins", "energy_meV_per_magnetic_atom": 0}, {"order": "spins opposed in none of the Cr–Cr pairs at 3.95 Å and all at 7.87 Å", "energy_meV_per_magnetic_atom": 0.2}, {"order": "spins opposed in all of the Cr–Cr pairs at 3.95 Å and half at 7.87 Å", "energy_meV_per_magnetic_atom": 30}, {"order": "spins opposed in all of the Cr–Cr pairs at 3.95 Å and all at 7.87 Å", "energy_meV_per_magnetic_atom": 30}]}, "ground_state": {"method": "r²SCAN", "program": "dft", "energy_above_hull_meV_per_atom": 0}, "notes_on_the_results": {"notes": ["By their coarse meshes of k-points, the list's energies can be several meV off.", "The magnetic order is undecided, since the lowest states are too close to rank with confidence. One of them has opposed spins and no net moment, and the values are for another.", "This is the lowest state found from seven collinear starts. The list's distances and energies, per Cr, are from rougher runs with fewer k-points, on the structure relaxed from parallel spins. With the full k-points, and relaxed only where that promised a gain, the best other state lies 0.4 meV per Cr higher. The list leaves out further states, from +34 up."]}}